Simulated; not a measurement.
{"formula": "Ba2LaTaO6", "space_group": "P2_1/c", "property": "point defect", "of": {"defect": "Zr on La's site"}, "method": {"name": "r²SCAN supercell at one k-point, searched from several starting structures in PBEsol, relaxed in VASP, given its energies by single points in our DFT code, corrected for its size, and set against HSE06's band edges", "program": "VASP 6.6.1 for the supercells' structures, with our DFT code for their energies, our DFT code for the band edges and the permittivity, and pydefect 0.10.1 for the correction", "known_error": "Twenty donors' levels were 0.15 eV from measured ones on average, but the seven deeper than 0.1 eV were 0.4 off and the worst 1.4; formation energies were 0.5 eV off for Schottky and Frenkel pairs, nearly all in halides, and a like calculation of neutral oxygen vacancies was 0.8 eV off. All those tests but the oxygen vacancies' had VASP's energies for the supercells, and not our DFT code's. The cells weren't relaxed again in our DFT code, which would usually change the energies only slightly."}, "notes": ["Charges from +1 to −3 were calculated, in a supercell of 80 atoms whose images lie 12.2 Å apart. There, at one mean-value k-point, away from Γ, VASP relaxed 19 defect structures with PBEsol, and then, with r²SCAN, the best at each charge that the defect held. A relaxation stops, often at its first step in the second functional, once it is predicted to gain under 4 meV more in the first or 8 meV in the second, and that gain is counted. One that runs out of steps may have up to 50 meV left. The size correction (after Kumagai and Oba) uses a static permittivity of 31 to 47 by axis.", "Each charge's spin was chosen at a k-point that splits degenerate levels, and in PBEsol unless another came close there, so a higher one may be the true one. Only the nearest neighbours are listed, so longer bonds may be left out. In such a compound of Ta, HSE06's gap may be too wide as well as too narrow, and the levels' depths err with it. The edges' error also passes into the formation energies of charged states, and of those with a shallow or localised carrier.", "The remaining notes are on the crystal's structure and ground state.", "In a wide-gap oxide of Ti, V, Nb, Ta, Mo or W, the gap in r²SCAN is typically 0 to 15% below the measured edge of absorption, by our tests."], "caution": "Some of these results are doubtful; see the notes after them.", "structure": {"cell": {"a": 6.165, "b": 6.097, "c": 10.537, "beta": 125.15}, "sites": [["Ba", "4e", 0.2585, 0.0067, 0.752], ["La", "2a", 0, 0, 0], ["Ta", "2d", 0.5, 0, 0.5], ["O", "4e", 0.2029, 0.0045, 0.2737], ["O", "4e", 0.3053, 0.7222, 0.0387], ["O", "4e", 0.3227, 0.2395, 0.5391]], "relaxed_in": "r²SCAN", "starting_structure": "a calculated one from the Materials Project"}, "values": {"host_band_gap_eV": 5.09, "stable_charges": [1, 0], "further_charges_may_be_stable": true, "transition_levels": [{"charges": "+1/0", "above_valence_band_eV": null, "below_conduction_band_eV": null}], "formation_energy_with_fermi_level_at_valence_band_top_eV": {"+1": -3.6, "0": null}, "formation_energy_with_fermi_level_in_mid_gap_eV": -1.05, "growth_for_these_energies": {"favours_the_defect": "most", "chemical_potentials_from_elements_at_0_K_eV": {"Zr": -2.07, "La": -1.94}, "in_equilibrium_with": ["elemental Ta", "solid Ba₅Ta₄O₁₅ from the Materials Project", "solid BaZrO₃ from the Materials Project"]}, "unpaired_electrons": {"+1": 0, "0": 1}}, "ground_state": {"method": "r²SCAN", "program": "our DFT code", "energy_above_hull_meV_per_atom": 0, "magnetic_order": "none"}, "notes_on_the_results": {"notes": ["Aligned by the mean electrostatic potential, HSE06's valence-band top lies 0.72 eV below r²SCAN's, and its conduction-band bottom 0.23 eV above r²SCAN's, whose gap is 4.15 eV with the supercell's settings. These values leave out spin–orbit coupling, which narrows the ground state's gap by 0.02 eV. Unless it is said below, a deep level stays put while those edges move, so its depth changes by that edge's shift.", "The formation energies and levels are from single points in our DFT code with r²SCAN, at the same k-point, on the structures that VASP relaxed: the perfect cell's and the defect's at charges of +1, 0, −1, −2 and −3, and also as the trapped electron distorts it. The elements' energies are our DFT code's too, as the chemical potentials are. The structures, the spins, the orbitals that decide which states count and the relaxation that follows a capture are VASP's. So are r²SCAN's own gap and band edges above.", "At a charge of +1, it has 6 O at 2.14 to 2.18 Å, where La had 6 O at 2.39 Å. At a charge of −2, with three unpaired electrons and 40% of the atoms' spin on one Zr and two Ta, it has 6 O at 2.18 to 2.21 Å, where La had 6 O at 2.39 Å. At a charge of 0 the defect has the localised electron. 36% of its orbital is on one Zr, with 42% in all on four Ta nearby. The Zr's 6 bonds to O, of 2.14 to 2.18 Å, change by between −0.02 and +0.06 Å. Farther out, two O at 4.50 Å move most, by 0.09 Å outwards.", "The following capture's numbers are only for information, and aren't settled, since the energy of one of its two charges isn't. At a charge of 0 the defect can capture a hole from the valence-band top, which frees 4.69 eV. The atoms then move, by 2.2 amu^½ Å in mass-weighted distance, and give 0.54 eV to phonons, so the emission peaks at 4.15 eV. Of that relaxation, 0.37 eV is the correction for the cell's size, mostly for the ions' polarisation beyond it. The motion and its forces are only those within the cell. By the forces that set off that motion, the phonons' mean energy is 67 meV, and so the Huang–Rhys factor is 8.1. That makes the band 0.45 eV wide at half its height in the cold, and 0.48 eV at 300 K. The two states' parabolas cross 7.9 eV up, which is the classical barrier to capture without light. Any error in HSE06's gap passes into these energies.", "Where Zr has a partly filled d or f shell, its levels are less sure, since r²SCAN misplaces such a shell. Not every starting structure settled in the search for a distortion that traps an electron at a charge of +1, so a lower state at a charge of 0 may have been missed.", "These further numbers aren't settled. A state at a charge of −1 isn't counted, since this method can't put a further, loosely held electron on the same footing as the trapped first one. If it is counted, then by r²SCAN's own states, at +1, 0, −1, −2 and −3, without the trapped one, (0/−1) lies 0.20 eV below the conduction-band bottom, and (−1/−2) lies 0.11 eV below the conduction-band bottom.", "At a charge of 0 the electron is loosely trapped. In our tests such ones came out up to 1.1 eV deeper than in HSE06, so that charge's energy and levels aren't settled. Whether a charge more negative than 0 is stable isn't known, since that turns on an energy that this method can't give.", "These numbers aren't settled, and are only for information. With the Fermi level at the valence-band top, the formation energy came out at 1.09 eV at a charge of 0 and 11.14 eV at −2. A localised carrier's energy is from an orbital of the distorted cell without it, and moves with its band edge from r²SCAN to HSE06. Counted from the valence-band top, the runs put the level (+1/0) at 4.69 eV and the level (0/−2) at 5.02 eV.", "O₂ is taken as no richer than at 1000 K and 1 bar, and all else is at 0 K. With the Fermi level less than 3.60 eV above the valence-band top its energy is below zero, so it would form until it had pushed the Fermi level back."]}, "run_times": {"this_property": ["Our DFT code, r²SCAN single point (20 atoms, 36 k-points): 9 s on 4 vCPUs (AMD EPYC).", "Our DFT code, r²SCAN single point (20 atoms, 108 k-points): 12 s on 16 vCPUs (AMD EPYC).", "Our DFT code, HSE06 single point with band energies (20 atoms, 18 k-points, bands at 4 k-points): 1.7 min on 16 vCPUs (AMD EPYC).", "Our DFT code, r²SCAN single point with band energies (20 atoms, 75 k-points, bands at 4 k-points): 13 s on 4 vCPUs (AMD EPYC).", "Our DFT code, r²SCAN DFPT Γ-point phonons, permittivity and Born charges with their ground state (20 atoms, 36 k-points, further k-points of its own for the field's response): 80 s on 16 vCPUs (AMD EPYC).", "pydefect, finite-size charge corrections, 31 runs: 2 to 4 s each on 4 vCPUs, summing to 71 s.", "Our DFT code, r²SCAN single point, 7 runs (80 atoms, 1 k-point): from 20 s to 2.6 min (spin-polarised) on 4 vCPUs (Intel Xeon), summing to 8.6 min.", "Our DFT code, r²SCAN single point with band energies (20 atoms, 75 k-points, bands at 14 k-points): 28 s on 4 vCPUs (Intel Xeon).", "Its runs, timed or not, include those on the perfect crystal, and any on an element, but not those behind its hull of competing phases."]}}